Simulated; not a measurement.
{"molecule": "Zr(NMe2)2(OH)", "what": "The cross section and rate for the ionisation of bis(dimethylamido)(hydroxo)zirconium by electrons, with its polarisability, in the gas", "formula": "C4H13N2OZr", "ligands": {"NMe2": "dimethylamido", "OH": "hydroxo"}, "about": "Each species is calculated as one molecule in vacuum, in its lowest form found. Molecules are chosen to fill series, and some have never been made.", "series": ["The ions of M(NMe2)2(OH), in the gas", "The ions of Zr(OH)X2, in the gas", "The ions of Zr(NMe2)2X, in the gas", "The ions of Zr(NMe2)ₙ(OH), in the gas", "The ions of Zr(NMe2)₃₋ₙ(OH)ₙ, in the gas", "The ions of Zr(NMe2)2(OH)ₙ, in the gas"], "method": {"structure": "The lowest form found of the neutral, a doublet, from starts that the learned potential OrbMol-v2 proposed. It was relaxed in ωB97X-D3(BJ), in PySCF.", "cross_section": "The binary-encounter-Bethe (BEB) model of Kim and Rudd (Phys. Rev. A 50, 3954), a formula with no fitted constant, on the binding and kinetic energies of Hartree–Fock orbitals from PySCF 2.15.1. Those are in def2-TZVP. The level with the largest share (100%) of the orbital that ωB97X-D3(BJ)'s ion lacks is moved to ωB97M-V's vertical ionisation energy, as is any that lies above that, and the others keep Hartree–Fock's energies, which are often too deep. The rates depend strongly on those levels, so they're rougher than the peak. It's the total over all the ions that a collision gives, but leaves out excitation followed by autoionisation. Orbitals of like energies are listed together. Atoms beyond Ne have that basis uncontracted, and SBKJC core potentials, after Huo and Kim (Chem. Phys. Lett. 319, 576). Ionisation from those cores is left out.", "on_G₀W₀'s_levels": "The same sum, on ωB97X-D3(BJ)'s orbitals in that basis, with their binding energies from PySCF's G₀W₀ (density-fitted, by analytic continuation), and with no level moved. Each estimates a band of the photoelectron spectrum, without spin–orbit coupling, though beyond about 20 eV a real band often breaks up into satellites. Levels that DFT puts deeper than 40 eV only keep DFT's energies, and are marked so. A level's make-up is Löwdin's, in the free atoms' orbitals. Each spin has levels of its own, which only roughly stand for the ion's multiplets.", "dipole_and_polarisability": "ωB97M-V without its VV10 term, in PySCF, with all electrons in x2c-TZVPPall and diffuse functions. The polarisability is the electronic part alone, from the dipole in small static fields."}, "checks_against_measurements": ["On 1 measured peak cross section of a transition metal's compound, BEB on Hartree–Fock's levels is off by 0.30 Å² (2.0%), but that is too few to judge. BEB on G₀W₀'s levels is off by 9.7%.", "The rates, and the cross sections away from the peak, aren't checked.", "On 23 measured first photoelectron bands of transition metals' compounds (mostly closed shells), G₀W₀ is off by a mean of 0.25 eV (2.6%) and at most 0.7 eV, which passes the limit of 5% that was set beforehand. Their deeper levels aren't checked.", "On 16 measured polarisabilities (of hydrides, halides, three metallocenes and OsO4), ωB97M-V is off by a mean of 0.31 Å³ (3.6%), which passes the limit of 6% that was set beforehand, as do its trends. It had no case like this one, so this counts as unchecked."], "vertical_ionisation_energy_eV": {"ωB97M-V": 5.59, "PBE0-D3(BJ)": 5.59, "r²SCAN-D4": 5.59, "B2GP-PLYP-D3(BJ)": 5.52}, "Hartree–Fock_orbitals_[binding_eV,kinetic_eV,electrons]": [[6.7, 26.3, 1, "moved to the ionisation energy"], [8.9, 38.1, 1], [9.2, 38.9, 2], [9.5, 39.3, 1], [11.8, 47.4, 2], [12.2, 42.0, 2], [13.1, 55.5, 2], [13.3, 46.8, 2], [13.7, 39.1, 2], [14.0, 35.1, 2], [14.5, 27.3, 4], [16.1, 33.9, 4], [16.6, 25.9, 4], [16.6, 29.3, 2], [17.1, 31.8, 2], [17.8, 50.2, 2], [22.2, 40.0, 4], [25.7, 36.7, 4], [31.6, 47.2, 4], [34.1, 72.6, 2], [39.2, 42.0, 1], [40.8, 40.5, 4], [41.4, 41.5, 1], [67.7, 27.6, 2], [306.0, 436.0, 8], [422.3, 601.9, 4], [558.4, 794.4, 2]], "BEB_cross_section_Å²": {"8 eV": 0.715, "10 eV": 1.43, "12 eV": 2.39, "15 eV": 4.32, "20 eV": 8.74, "30 eV": 15.3, "50 eV": 20.9, "70 eV": 22.2, "100 eV": 21.7, "200 eV": 17.4, "500 eV": 10.3, "1000 eV": 6.25}, "its_peak": {"eV": 76, "Å²": 22.2}, "BEB_rate_coefficient_for_Maxwellian_electrons_m³_per_s": {"kT = 2 eV": {"value": 1.9e-15, "with_the_methods'_highest_and_lowest_ionisation_energies": [1.9e-15, 2e-15]}, "kT = 3 eV": {"value": 8.5e-15, "with_the_methods'_highest_and_lowest_ionisation_energies": [8.5e-15, 8.7e-15]}, "kT = 5 eV": {"value": 3.8e-14, "with_the_methods'_highest_and_lowest_ionisation_energies": [3.8e-14, 3.8e-14]}, "kT = 10 eV": {"value": 1.6e-13, "with_the_methods'_highest_and_lowest_ionisation_energies": [1.6e-13, 1.7e-13]}}, "on_G₀W₀'s_levels": {"G₀W₀_levels_[binding_eV,kinetic_eV,electrons,make-up]": [[5.7, 25.5, 1, "65% Zr 4d, 32% Zr 5s"], [8.2, 40.4, 2, "70% N 2p"], [8.5, 39.3, 2, "60% N 2p"], [10.6, 52.2, 1, "34% O 2p, 33% N 2p"], [10.6, 52.3, 1, "34% N 2p, 33% O 2p"], [11.1, 43.6, 2, "46% N 2p, 20% C 2p"], [11.4, 56.1, 2, "90% O 2p"], [11.8, 49.8, 2, "52% O 2p"], [12.8, 35.8, 2, "49% C 2p, 30% H 1s"], [13.2, 34.1, 2, "50% C 2p, 32% H 1s"], [13.7, 28.0, 4, "59% C 2p, 38% H 1s"], [15.0, 35.5, 4, "47% C 2p, 27% N 2p"], [15.3, 26.2, 4, "52% C 2p, 26% H 1s"], [15.3, 29.6, 2, "51% C 2p, 25% H 1s"], [15.7, 38.8, 2, "32% C 2p, 23% O 2p"], [16.2, 44.2, 2, "42% O 2p"], [19.7, 41.0, 4, "32% H 1s, 22% C 2p"], [22.7, 37.9, 4, "48% C 2s, 32% H 1s"], [26.9, 47.8, 4, "40% N 2s, 28% C 2s"], [29.2, 74.0, 2, "70% O 2s"], [34.9, 41.5, 1, "99% Zr 4p"], [36.0, 40.4, 5, "93% Zr 4p"], [59.6, 27.7, 2, "96% Zr 4s", "DFT's"], [280.0, 435.5, 8, "99% C 1s", "DFT's"], [391.3, 601.4, 4, "100% N 1s", "DFT's"], [522.1, 793.8, 2, "100% O 1s", "DFT's"]], "BEB_cross_section_Å²": {"8 eV": 0.685, "10 eV": 1.77, "12 eV": 3.08, "15 eV": 5.7, "20 eV": 11.1, "30 eV": 18.5, "50 eV": 24.4, "70 eV": 25.6, "100 eV": 24.8, "200 eV": 19.6, "500 eV": 11.5, "1000 eV": 6.96}, "its_peak": {"eV": 72, "Å²": 25.6}, "BEB_rate_coefficient_for_Maxwellian_electrons_m³_per_s": {"kT = 2 eV": 2.3e-15, "kT = 3 eV": 1.1e-14, "kT = 5 eV": 4.8e-14, "kT = 10 eV": 2e-13}, "agreement": "Its first level, at 5.67 eV, is 1% above ωB97M-V's vertical ionisation energy. Its peak is 15% above that on Hartree–Fock's levels, and its rate at kT = 3 eV is 24% above theirs."}, "in_ωB97M-V": {"dipole_moment_D": 0.71, "mean_polarisability_Å³": 19.8}, "atoms_in_ωB97X-D3(BJ)_Å": "Zr 0.000 0.000 0.000; C -2.302 0.146 1.839; N -1.892 0.575 0.512; C -2.926 1.323 -0.167; H -2.544 1.004 2.497; H -1.492 -0.423 2.333; H -3.190 -0.516 1.806; H -3.848 0.722 -0.297; H -2.590 1.633 -1.169; H -3.203 2.240 0.390; C 0.163 1.276 -2.813; N 0.830 0.507 -1.784; C 2.180 0.121 -2.152; H 0.700 2.218 -3.038; H 0.073 0.707 -3.760; H -0.858 1.548 -2.497; H 2.820 1.005 -2.343; H 2.647 -0.461 -1.341; H 2.192 -0.504 -3.066; O 1.142 -1.065 1.171; H 1.385 -1.545 1.961", "run_times": ["ωB97X-D3(BJ) relaxations of a neutral species, with its vibrations, and its single points in four functionals and with spin–orbit coupling, and its ions at that structure, its Hartree–Fock orbitals and its dipole in small fields, in PySCF (21 atoms): 2,398 s on 8 vCPUs (AMD EPYC).", "ωB97X-D3(BJ) single points of a neutral and its cation, with the neutral's Hartree–Fock orbitals and G0W0 levels, in PySCF (21 atoms): 209 s on 8 vCPUs (Intel Xeon)."]}